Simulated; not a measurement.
{"formula": "CsAg2PS4", "space_group": "I222", "property": "electric field gradients and quadrupole couplings", "method": {"name": "r²SCAN+rVV10", "program": "dft", "known_error": "In our tests on 74 crystals, 83 quadrupole couplings of various elements lay typically 10% from the measured ones, and within 25% four times in five, though small ones can be far off."}, "notes": ["The gradients are for atoms at rest. Vzz is the tensor's principal value of largest size. A coupling is the size of eQVzz/h, for the isotope's tabulated quadrupole moment Q (Stone, IAEA, INDC(NDS)-0833, 2021).", "The remaining notes are on the crystal's structure and ground state.", "r²SCAN+rVV10 puts Cu's and Ag's filled d levels too high, so such a compound's gap is typically 0.6 to 1.1 eV too narrow, and can close."], "values": {"sites": {"Cs": {"Vzz_1e21_V_per_m2": 2.99, "asymmetry": 0.38, "isotope": "133Cs", "quadrupole_coupling_size_MHz": 0.248, "highest_NQR_line_MHz": 0.052}, "Ag": {"Vzz_1e21_V_per_m2": -17.3, "asymmetry": 0.0}, "P": {"Vzz_1e21_V_per_m2": -0.44, "asymmetry": 0.32}, "S": {"Vzz_1e21_V_per_m2": 18.2, "asymmetry": 0.58, "Vzz_axis": "towards a neighbouring P", "isotope": "33S", "quadrupole_coupling_size_MHz": 30.6, "highest_NQR_line_MHz": 16.2}}}, "structure": {"cell": {"a": 6.439, "b": 7.382, "c": 8.464}, "sites": [["Cs", "2a", 0, 0, 0], ["Ag", "4j", 0, 0.5, 0.1801], ["P", "2c", 0, 0, 0.5], ["S", "8k", 0.179, 0.1682, 0.3617]], "relaxed_in": "r²SCAN+rVV10", "starting_structure": "a calculated one from the Alexandria database"}, "ground_state": {"method": "r²SCAN+rVV10", "program": "dft", "energy_above_hull_meV_per_atom": 14, "magnetic_order": "none"}, "notes_on_the_results": {"notes": ["By Löwdin's projections, S's p orbital along the axis of Vzz holds 1.18 electrons, and the two across it 1.72 each on average. These counts move charge from anions to cations, so they compare only between sites with like neighbours, and to about 0.03 electron. In our tests such counts followed large changes of a gradient, but not always those of about 10%."]}, "run_times": {"this_property": ["r²SCAN+rVV10 single point with electric field gradients (8 atoms, 192 k-points): 25 s on 4 vCPUs (Intel Xeon).", "r²SCAN+rVV10 single point (8 atoms, 192 k-points): 30 s on 4 vCPUs (Intel Xeon).", "Together these used 3.7 vCPU-minutes."]}}